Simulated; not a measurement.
{"material": "P4/nmm ZrS(001) on Immm V₃B₄(112)", "family": "joints between two conductors", "design": {"substrate": "V3B4", "film": "ZrS", "fit": 1}, "method": "One abrupt interface between two stoichiometric slabs in vacuum, at 0 K, with the film strained to the substrate. Indices are on the axes of each space group's standard setting. Each crystal was relaxed beforehand in r²SCAN+rVV10 in VASP. The learned potential PET-MAD ranked its faces and endings, and with D3 chose the arrangement, and but for magnetic metals and some other magnets set the film's thinning and inner displacements and each slab's far face, which DFT holds as they are. r²SCAN+rVV10 in our DFT code (PAW, 480 eV, dipole correction) relaxed up to 6 Å on each side of the interface, and the same atoms of each slab alone, for up to three pairs of endings. The values are those of the pair with the highest work of separation less the cost of its two cuts, which is the potential's less what the bare slabs gain in DFT.", "check_against_measurements": {"summary": "The works were compared with published values for 30 pairs. The 6 pairs of solid elements, whose values rest on estimated surface energies, were 0.27 J/m² off (root mean square), but the 24 of a metal on a carbide, nitride or boride, mostly measured as liquid drops and then raised by 28% (the median by which the solid metals' calculated surface energies exceed their liquids' measured surface tensions), were 1.3 J/m² too high on average, and their differences hardly beat predicting none (1.15 against 1.26 J/m²). The work functions of 41 faces, nearly all of elements, were 0.31 eV off, and 0.11 eV too low on average. Works between other compounds, and the distance, are unchecked. About a fifth of the library was added after this comparison: most of its magnets, ordered alloys and semimetals, every crystal of over 24 atoms, and those with Pr, Nd or a noble gas.", "properties": {"work of separation": {"bar": "missed, with an error in a change of 1.18 J/m², against a bar of 0.45 and 1.44 for predicting no change", "least_change_taken_as_resolved": "1.45 J/m²"}, "contact potential": {"bar": "missed, with an error in a change of 0.41 eV, against a bar of 0.30 and 0.82 for predicting no change", "least_change_taken_as_resolved": "0.45 eV"}}}, "warnings": ["Nothing tests how far the two crystals would react in time, or whether this interface could be grown. Other faces, endings or oxygen contents can give very different values."], "substrate": {"formula": "V3B4", "space_group": "Immm", "lattice_lengths_A": [2.967, 3.022, 13.148], "face": "(112)", "cells_in_the_ending": 1, "outer_planes_before_relaxing": "VB₂, V₂B at 0.6 Å, B at 0.9 Å, VB₂ at 2.1 Å", "on_the_relaxed_bare_face": "each element's outermost atom lies at a depth of 0.0 Å for B and 0.3 Å for V", "bare_work_function_eV": 4.79}, "film": {"formula": "ZrS", "space_group": "P4/nmm", "lattice_lengths_A": [3.592, 3.592, 5.526], "face": "(001)", "cells_in_the_ending": 1, "outer_planes_before_relaxing": "S, Zr at 0.6 Å, Zr at 2.7 Å", "on_the_relaxed_bare_face": "each element's outermost atom lies at a depth of 0.0 Å for S and 0.7 Å for Zr", "note": "The lattice lengths are the unstrained crystal's, and the bare levels the strained film's.", "bare_work_function_eV": 3.37}, "fit": "7 cells of ZrS(001) on 3 of V₃B₄(112), with [120] along [3-1-1], in 87.7 Å² and 210 atoms; the film is strained by +0.7% and −3.5% in the plane and +2.0% along its normal", "values": {"work_of_separation_J_per_m2": 1.53, "shortest_distance_across_A": 2.1, "contact_potential_eV": -1.42}, "standard_errors": {}, "definitions": {"work_of_separation_J_per_m2": "The energy to part the interface into two relaxed slabs, with the film still strained.", "shortest_distance_across_A": "The shortest distance between an atom of the substrate and one of the film.", "contact_potential_eV": "The film's work function less the substrate's, on the bare faces that join."}, "search": ["the learned potential PET-MAD, with D3's dispersion, relaxed 32 placings, and has a work of separation of 1.62 J/m² for this one", "V₃B₄ ends, before relaxing and in one cell of its face, in VB₂, V₂B at 0.6 Å, B at 0.9 Å, VB₂ at 2.1 Å", "ZrS ends, before relaxing and in one cell of its face, in S, Zr at 0.6 Å, Zr at 2.7 Å"], "other_endings": [], "bonding": "shortest distance across 2.10 Å (S–B, the film's atom first); contacts within 1.17 times their covalent radii and 0.7 Å of both atoms' shortest: S–B 1.1 per nm² at 2.10 Å, Zr–B 5.7 per nm² at 2.26–2.73 Å, S–V 6.8 per nm² at 2.42–2.82 Å, Zr–V 6.8 per nm² at 3.04–3.47 Å", "structure": {"cell_A": [[4.196, 6.907, 0.0], [-8.509, 6.907, 0.0], [0.0, 0.0, 40.96]], "symbols": "B B V V V B B B B V V V B B B B V V V B B B B V V V B B B B V V V B B B B V V V B B B B V V V B B B B V V V B B B B V V V B B B B V V V B B B B V V V B B B B V V V B B B B V V V B B B B V V V B B B B V V V B B B B V V V B B B B V V V B B B B V V V B B S Zr Zr S S Zr Zr S S Zr Zr S S Zr Zr S S Zr Zr S S Zr Zr S S Zr Zr S S Zr Zr S S Zr Zr S S Zr Zr S S Zr Zr S S Zr Zr S S Zr Zr S S Zr Zr S S Zr Zr S S Zr Zr S S Zr Zr S S Zr Zr S S Zr Zr S S Zr Zr S S Zr Zr S", "substrate_atoms": 126, "positions_from_the_learned_potential_A": [[-3.43, 12.25, 6.66], [-0.21, 9.33, 6.84], [-5.56, 5.92, 6.92], [-2.41, 10.18, 7.19], [-3.44, 7.48, 7.36], [-4.47, 4.08, 7.13], [-1.32, 8.16, 7.39], [-5.47, 4.62, 8.63], [-2.32, 8.69, 8.81], [-3.41, 12.18, 8.85], [-0.21, 9.51, 9.11], [-5.48, 6.83, 9.32], [-2.33, 10.32, 9.35], [-3.36, 7.48, 9.53], [-3.36, 10.89, 10.65], [-0.16, 8.04, 10.83], [-5.44, 4.62, 10.85], [-2.28, 8.85, 11.1], [-7.55, 6.18, 11.34], [-0.15, 9.67, 11.35], [-5.43, 6.82, 11.55], [-1.19, 10.24, 12.65], [-2.23, 7.38, 12.84], [-3.31, 10.88, 12.85], [-0.11, 8.21, 13.09], [-5.39, 5.53, 13.34], [-2.23, 9.02, 13.37], [-7.5, 6.16, 13.54], [-3.26, 9.58, 14.67], [-4.3, 6.74, 14.83], [-1.15, 10.22, 14.87], [-2.17, 7.55, 15.09], [-3.27, 11.77, 15.35], [-0.05, 8.37, 15.38], [-5.35, 5.52, 15.54], [-1.1, 8.9, 16.68], [-6.37, 6.04, 16.9], [-3.23, 9.54, 16.9], [-4.24, 6.9, 17.04], [-1.06, 11.13, 17.32], [-2.02, 7.69, 17.42], [-3.2, 11.72, 17.52], [0.84, 5.34, 6.66], [-4.45, 9.33, 6.84], [2.91, 5.92, 6.92], [1.86, 3.28, 7.19], [-7.67, 7.48, 7.36], [-4.51, 10.98, 7.13], [-5.55, 8.16, 7.39], [-5.51, 11.52, 8.63], [-6.56, 8.69, 8.81], [0.87, 5.28, 8.85], [-4.45, 9.51, 9.11], [2.99, 6.83, 9.32], [1.95, 3.42, 9.35], [-7.6, 7.48, 9.53], [0.92, 3.98, 10.65], [-4.4, 8.04, 10.83], [-5.47, 11.53, 10.85], [-6.51, 8.85, 11.1], [0.92, 6.18, 11.34], [-4.39, 9.67, 11.35], [3.04, 6.82, 11.55], [-5.43, 10.24, 12.65], [-6.47, 7.38, 12.84], [0.96, 3.97, 12.85], [-4.35, 8.21, 13.1], [3.08, 5.53, 13.35], [-6.47, 9.03, 13.37], [0.97, 6.17, 13.54], [1.01, 2.68, 14.67], [-4.34, 13.64, 14.84], [-5.38, 10.22, 14.89], [-6.41, 7.55, 15.08], [1.02, 4.88, 15.35], [-4.3, 8.37, 15.39], [3.13, 5.52, 15.58], [-5.36, 8.94, 16.72], [2.11, 6.1, 16.95], [1.03, 2.66, 16.89], [-4.29, 13.79, 16.98], [-5.31, 11.17, 17.44], [-6.42, 7.67, 17.22], [1.03, 4.84, 17.46], [-3.39, 5.34, 6.66], [-0.18, 2.42, 6.84], [-1.33, 5.92, 6.92], [-2.37, 3.28, 7.19], [0.8, 7.48, 7.36], [-0.24, 4.08, 7.13], [-1.28, 1.26, 7.39], [-1.23, 4.62, 8.63], [1.91, 8.69, 8.81], [-3.37, 5.28, 8.85], [-0.18, 2.6, 9.11], [-1.25, 6.83, 9.32], [-2.29, 3.42, 9.35], [0.87, 7.48, 9.53], [-3.32, 3.98, 10.65], [-0.12, 1.13, 10.83], [-1.2, 4.62, 10.85], [-2.24, 1.95, 11.1], [-3.31, 6.18, 11.34], [-0.12, 2.77, 11.35], [-1.19, 6.82, 11.55], [-1.16, 3.33, 12.65], [2.0, 7.38, 12.84], [-3.27, 3.97, 12.85], [-0.07, 1.3, 13.09], [-1.15, 5.53, 13.34], [-2.19, 2.12, 13.37], [-3.27, 6.17, 13.54], [-3.22, 2.68, 14.67], [-0.05, 6.74, 14.84], [-1.11, 3.32, 14.87], [2.06, 7.56, 15.09], [-3.22, 4.88, 15.32], [-0.04, 1.47, 15.38], [-1.1, 5.53, 15.54], [-1.07, 2.01, 16.74], [-2.13, 6.09, 16.85], [-3.18, 2.7, 16.9], [0.01, 6.89, 17.03], [-1.08, 4.26, 17.33], [2.09, 7.74, 17.37], [-3.23, 4.94, 17.46], [-0.98, 7.57, 34.3], [1.45, 7.08, 33.54], [-0.97, 7.57, 31.62], [1.45, 7.08, 30.86], [-0.97, 7.58, 28.5], [1.45, 7.08, 27.82], [-0.97, 7.58, 25.78], [1.45, 7.08, 25.1], [-1.03, 7.58, 22.75], [1.43, 7.07, 22.23], [-1.0, 7.54, 20.04], [1.39, 7.02, 19.7], [-2.81, 10.53, 34.3], [-0.39, 10.04, 33.54], [-2.81, 10.53, 31.62], [-0.38, 10.03, 30.86], [-2.8, 10.54, 28.5], [-0.38, 10.04, 27.82], [-2.8, 10.54, 25.78], [-0.38, 10.04, 25.1], [-2.79, 10.43, 22.75], [-0.39, 10.02, 21.97], [-2.77, 10.59, 19.76], [-0.31, 9.93, 19.25], [-3.99, 5.59, 34.3], [-1.57, 5.1, 33.54], [-3.99, 5.59, 31.62], [-1.57, 5.1, 30.86], [-3.99, 5.6, 28.5], [-1.56, 5.11, 27.82], [-3.98, 5.6, 25.78], [-1.56, 5.11, 25.1], [-3.94, 5.61, 22.66], [-1.54, 5.08, 22.09], [-4.03, 5.6, 19.87], [-1.59, 5.05, 19.52], [3.87, 6.58, 34.3], [-6.41, 6.09, 33.54], [3.87, 6.58, 31.62], [-6.41, 6.09, 30.86], [3.87, 6.59, 28.5], [-6.41, 6.1, 27.82], [3.88, 6.59, 25.78], [-6.41, 6.1, 25.1], [3.86, 6.64, 22.79], [-6.44, 6.0, 22.41], [3.8, 6.49, 20.07], [-6.42, 6.2, 19.98], [-5.82, 8.55, 34.3], [-3.4, 8.06, 33.54], [-5.82, 8.55, 31.62], [-3.4, 8.06, 30.86], [-5.82, 8.56, 28.5], [-3.39, 8.07, 27.82], [-5.82, 8.56, 25.78], [-3.39, 8.07, 25.1], [-5.78, 8.55, 22.84], [-3.39, 8.06, 21.88], [-5.68, 8.56, 19.18], [-3.21, 8.08, 19.02], [-2.16, 2.63, 34.3], [0.26, 2.14, 33.54], [-2.16, 2.63, 31.62], [0.27, 2.14, 30.86], [-2.15, 2.64, 28.5], [0.27, 2.15, 27.82], [-2.15, 2.64, 25.78], [0.27, 2.15, 25.1], [-2.18, 2.65, 22.72], [0.28, 2.17, 22.13], [-2.09, 2.54, 19.95], [0.33, 2.02, 19.58], [0.85, 4.61, 34.3], [-5.23, 11.02, 33.54], [0.86, 4.61, 31.62], [-5.23, 11.02, 30.86], [0.86, 4.62, 28.5], [-5.22, 11.03, 27.82], [0.86, 4.62, 25.78], [-5.23, 11.03, 25.1], [0.84, 4.61, 22.86], [-5.21, 11.08, 22.3], [0.85, 4.56, 19.81], [-5.24, 10.94, 19.8]], "relaxed_positions_A": [[-3.43, 12.25, 6.66], [-0.21, 9.33, 6.84], [-5.56, 5.92, 6.92], [-2.41, 10.18, 7.19], [-3.44, 7.48, 7.36], [-4.47, 4.08, 7.13], [-1.32, 8.16, 7.39], [-5.47, 4.62, 8.63], [-2.32, 8.69, 8.81], [-3.41, 12.18, 8.85], [-0.21, 9.51, 9.11], [-5.48, 6.83, 9.32], [-2.33, 10.32, 9.35], [-3.36, 7.48, 9.53], [-3.36, 10.89, 10.65], [-0.16, 8.04, 10.83], [-5.44, 4.62, 10.85], [-2.28, 8.85, 11.1], [-7.55, 6.18, 11.34], [-0.15, 9.67, 11.35], [-5.43, 6.82, 11.55], [-1.19, 10.24, 12.65], [-2.23, 7.38, 12.84], [-3.31, 10.88, 12.85], [-0.12, 8.21, 13.1], [-5.39, 5.53, 13.35], [-2.23, 9.03, 13.37], [-7.51, 6.17, 13.55], [-3.27, 9.58, 14.68], [-4.31, 6.73, 14.85], [-1.16, 10.21, 14.88], [-2.19, 7.55, 15.11], [-3.28, 11.76, 15.37], [-0.07, 8.37, 15.4], [-5.36, 5.51, 15.56], [-1.11, 8.92, 16.73], [-6.38, 6.05, 16.93], [-3.23, 9.56, 16.89], [-4.26, 6.87, 17.05], [-1.09, 11.13, 17.36], [-2.03, 7.68, 17.46], [-3.21, 11.73, 17.58], [0.84, 5.34, 6.66], [-4.45, 9.33, 6.84], [2.91, 5.92, 6.92], [1.86, 3.28, 7.19], [-7.67, 7.48, 7.36], [-4.51, 10.98, 7.13], [-5.55, 8.16, 7.39], [-5.51, 11.52, 8.63], [-6.56, 8.69, 8.81], [0.87, 5.28, 8.85], [-4.45, 9.51, 9.11], [2.99, 6.83, 9.32], [1.95, 3.42, 9.35], [-7.6, 7.48, 9.53], [0.92, 3.98, 10.65], [-4.4, 8.04, 10.83], [-5.47, 11.53, 10.85], [-6.51, 8.85, 11.1], [0.92, 6.18, 11.34], [-4.39, 9.67, 11.35], [3.04, 6.82, 11.55], [-5.43, 10.24, 12.65], [-6.47, 7.38, 12.84], [0.96, 3.97, 12.85], [-4.35, 8.2, 13.11], [3.08, 5.53, 13.35], [-6.47, 9.03, 13.37], [0.96, 6.18, 13.55], [0.99, 2.67, 14.66], [-4.35, 13.63, 14.85], [-5.39, 10.22, 14.89], [-6.42, 7.55, 15.09], [1.01, 4.87, 15.35], [-4.31, 8.37, 15.4], [3.12, 5.52, 15.59], [-5.35, 8.93, 16.75], [2.11, 6.1, 16.98], [1.04, 2.69, 16.85], [-4.3, 13.78, 16.99], [-5.32, 11.16, 17.46], [-6.44, 7.68, 17.25], [1.02, 4.84, 17.48], [-3.39, 5.34, 6.66], [-0.18, 2.42, 6.84], [-1.33, 5.92, 6.92], [-2.37, 3.28, 7.19], [0.8, 7.48, 7.36], [-0.24, 4.08, 7.13], [-1.28, 1.26, 7.39], [-1.23, 4.62, 8.63], [1.91, 8.69, 8.81], [-3.37, 5.28, 8.85], [-0.18, 2.6, 9.11], [-1.25, 6.83, 9.32], [-2.29, 3.42, 9.35], [0.87, 7.48, 9.53], [-3.32, 3.98, 10.65], [-0.12, 1.13, 10.83], [-1.2, 4.62, 10.85], [-2.24, 1.95, 11.1], [-3.31, 6.18, 11.34], [-0.12, 2.77, 11.35], [-1.19, 6.82, 11.55], [-1.16, 3.33, 12.65], [2.0, 7.38, 12.84], [-3.27, 3.97, 12.85], [-0.08, 1.3, 13.1], [-1.15, 5.53, 13.34], [-2.2, 2.12, 13.37], [-3.27, 6.17, 13.55], [-3.23, 2.68, 14.68], [-0.07, 6.73, 14.85], [-1.12, 3.31, 14.87], [2.05, 7.56, 15.09], [-3.23, 4.88, 15.34], [-0.05, 1.47, 15.39], [-1.12, 5.53, 15.56], [-1.05, 2.01, 16.8], [-2.14, 6.09, 16.89], [-3.18, 2.68, 16.9], [0.0, 6.87, 17.02], [-1.09, 4.26, 17.36], [2.08, 7.74, 17.37], [-3.25, 4.93, 17.5], [-0.97, 7.59, 34.4], [1.46, 7.1, 33.65], [-0.96, 7.59, 31.72], [1.46, 7.1, 30.96], [-0.96, 7.6, 28.61], [1.46, 7.11, 27.92], [-0.96, 7.6, 25.89], [1.46, 7.11, 25.21], [-1.03, 7.6, 22.87], [1.46, 7.1, 22.39], [-0.99, 7.55, 20.16], [1.43, 7.06, 19.82], [-2.8, 10.55, 34.4], [-0.37, 10.06, 33.65], [-2.79, 10.55, 31.72], [-0.37, 10.06, 30.96], [-2.79, 10.56, 28.61], [-0.37, 10.07, 27.92], [-2.79, 10.56, 25.89], [-0.37, 10.07, 25.21], [-2.82, 10.47, 22.84], [-0.39, 10.05, 22.16], [-2.77, 10.59, 19.83], [-0.3, 9.97, 19.36], [-3.98, 5.62, 34.4], [-1.56, 5.13, 33.65], [-3.98, 5.62, 31.72], [-1.55, 5.13, 30.96], [-3.97, 5.63, 28.61], [-1.55, 5.14, 27.92], [-3.97, 5.63, 25.89], [-1.55, 5.14, 25.21], [-3.93, 5.62, 22.85], [-1.53, 5.09, 22.23], [-3.99, 5.6, 20.04], [-1.58, 5.05, 19.62], [3.88, 6.61, 34.4], [-6.4, 6.12, 33.65], [3.88, 6.61, 31.72], [-6.4, 6.12, 30.96], [3.89, 6.62, 28.61], [-6.4, 6.12, 27.92], [3.89, 6.62, 25.89], [-6.4, 6.12, 25.21], [3.9, 6.68, 22.93], [-6.4, 6.03, 22.45], [3.84, 6.43, 20.2], [-6.4, 6.21, 20.0], [-5.81, 8.58, 34.4], [-3.39, 8.09, 33.65], [-5.81, 8.58, 31.72], [-3.39, 8.09, 30.96], [-5.81, 8.59, 28.61], [-3.38, 8.1, 27.92], [-5.8, 8.59, 25.89], [-3.38, 8.1, 25.21], [-5.79, 8.59, 22.94], [-3.41, 8.07, 22.05], [-5.7, 8.58, 19.19], [-3.24, 8.02, 19.14], [-2.15, 2.66, 34.4], [0.28, 2.17, 33.65], [-2.15, 2.66, 31.72], [0.28, 2.17, 30.96], [-2.14, 2.67, 28.61], [0.28, 2.18, 27.92], [-2.14, 2.67, 25.89], [0.28, 2.18, 25.21], [-2.19, 2.67, 22.9], [0.26, 2.26, 22.39], [-2.15, 2.59, 20.21], [0.32, 2.03, 19.89], [0.86, 4.63, 34.4], [-5.22, 11.05, 33.65], [0.87, 4.63, 31.72], [-5.22, 11.05, 30.96], [0.87, 4.64, 28.61], [-5.21, 11.06, 27.92], [0.87, 4.65, 25.89], [-5.21, 11.06, 25.21], [0.85, 4.67, 23.14], [-5.24, 11.15, 22.39], [0.87, 4.58, 19.74], [-5.25, 10.91, 19.87]], "largest_force_eV_per_A": 0.039}, "run_times": ["structure search with the learned potential PET-MAD and D3 (210 atoms): 363 s on 16 vCPUs (AMD EPYC).", "r²SCAN+rVV10 relaxation of a slab in our DFT code, 3 runs (84 to 210 atoms): 69 to 481 s each on 16 vCPUs (Intel Xeon).", "r²SCAN+rVV10 single point of a slab in our DFT code (210 atoms): 171 s on 60 vCPUs (AMD EPYC).", "r²SCAN+rVV10 single point of a slab in our DFT code, 2 runs (84 to 126 atoms): 103 to 110 s each on 16 vCPUs (Intel Xeon)."]}